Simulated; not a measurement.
{"material": "amorphous Mo₄₃Ta₃₅W₂₂", "family": "amorphous metals", "design": {"base": "Mo", "second": "W", "second_percent": 22, "third": "Ta", "third_percent": 35, "fourth": null, "fourth_percent": 0}, "nominal_atomic_percent": {"Mo": 43.0, "Ta": 35.0, "W": 22.0}, "method": "One cell of this glass, which learned potentials quenched from the melt and DFT then relaxed. One cell's values scatter about the glass's. So fast a quench leaves more disorder than a real glass has, and the composition may really crystallise or unmix. VASP then calculated the cells in r²SCAN at one k-point, without spin. A cell counts as relaxed if no force is over 0.15 eV/Å. For the moduli, our DFT code relaxed the atoms of this cell further, to a tolerance of 0.01 eV/Å, in r²SCAN at one k-point, at VASP's volume and with spin treated as in VASP. No atom moved by more than 0.02 Å. Our DFT code then relaxed the atoms again under each of six strains, at ±1%. A cell gives no moduli if an atom then moves by over 0.15 Å. One k-point is coarse for a metal, so a finer mesh could move the moduli either way. The moduli are Voigt's averages, an upper bound. Neighbours are counted within the mean of their solid-angle shells, and their means are over the atoms. The mean bond length averages each kind of bond's median. The formation energy is from the elements' crystals and molecules, whose runs had their own cutoff and k-meshes, with no correction.", "check_against_measurements": {"summary": "Against measurements on amorphous metals, this method's mean error, and its root-mean-square error in a change, were: density 3% high and 9% (31 cases); Young's modulus 9% low and 17% (58 cases, and 2 with no value). Over amorphous materials of all sorts, they were 1% high and 2% for 50 bond lengths, and 1% high and 13% for 53 coordination numbers. No formation energy or thermal conductivity was compared. Magnetisations were compared almost only for alloys rich in Fe, Co and Ni. The spins start parallel, so a dilute alloy can keep a moment here and really be no ferromagnet, as Co₄₅Y₅₅ did, with 0.12 T. Moduli for which DFT relaxed the atoms under strain, as here, weren't compared with measurements. In those that were, a learned potential proposed how the atoms shift, which relaxes them less fully, and so gives stiffer values. So this record's method is probably further below measured moduli, on average, than that comparison shows.", "properties": {"density": {"bar": "missed, with an error in a change of 9%, against a bar of 5.5% and 80% for predicting no change", "least_change_taken_as_resolved": "10%"}, "Young's modulus": {"bar": "unchecked", "least_change_taken_as_resolved": "22%"}}}, "atoms_in_the_cell": {"Mo": 44, "Ta": 36, "W": 22}, "density_g_per_cm3": 14.108, "youngs_modulus_gpa": 148.865, "mean_coordination": 12.902, "mean_bond_length_angstrom": 2.934, "formation_energy_ev_per_atom": 0.24, "bulk_modulus_gpa": 227.803, "shear_modulus_gpa": 53.507, "failures": [], "structure_from_the_learned_potential": {"cubic_cell_side_angstrom": 12.024, "positions_angstrom": {"Mo": [[2.315, 5.476, 8.436], [10.423, 7.643, 10.169], [3.678, 9.135, 1.662], [9.926, 3.159, 3.844], [2.902, 8.246, 7.991], [0.6, 11.909, 0.261], [7.896, 7.015, 9.317], [9.722, 5.375, 5.88], [1.397, 6.755, 10.588], [1.873, 6.778, 5.851], [8.726, 0.123, 7.14], [10.739, 3.986, 1.293], [8.966, 5.658, 11.768], [10.663, 2.44, 8.667], [9.354, 4.977, 8.624], [4.112, 10.843, 9.004], [11.463, 7.3, 5.184], [3.727, 4.162, 1.336], [9.152, 10.408, 2.55], [6.321, 4.513, 0.54], [9.589, 0.433, 10.351], [4.073, 3.717, 8.483], [0.762, 6.806, 3.029], [10.754, 8.508, 2.608], [4.237, 5.51, 10.985], [11.857, 4.648, 7.007], [5.524, 1.67, 8.805], [8.572, 9.656, 9.812], [5.757, 9.708, 11.478], [8.67, 8.321, 0.171], [5.126, 0.37, 11.336], [4.662, 2.876, 11.184], [4.758, 10.108, 4.008], [9.35, 3.25, 11.108], [6.228, 7.504, 4.256], [5.485, 4.709, 3.292], [4.816, 0.59, 4.505], [4.823, 3.123, 5.482], [0.571, 9.332, 6.739], [0.946, 11.926, 4.985], [9.379, 2.767, 6.396], [5.035, 8.646, 6.476], [2.373, 3.999, 6.156], [2.931, 5.078, 3.678]], "Ta": [[7.558, 4.901, 4.678], [0.151, 7.034, 8.221], [2.775, 1.189, 9.963], [7.461, 10.826, 4.67], [2.408, 11.574, 2.677], [11.587, 4.824, 10.23], [3.062, 10.89, 11.734], [3.128, 10.449, 5.948], [7.243, 1.801, 11.604], [10.417, 10.087, 5.294], [4.58, 5.789, 6.058], [7.935, 9.558, 7.087], [10.015, 0.636, 4.42], [3.664, 8.216, 10.823], [5.339, 2.178, 2.169], [11.447, 6.861, 0.483], [1.146, 9.177, 1.001], [1.184, 2.734, 8.471], [7.884, 11.129, 0.163], [9.964, 1.049, 1.191], [1.242, 9.298, 4.017], [6.804, 4.359, 9.97], [5.784, 11.552, 6.819], [3.145, 1.305, 6.793], [6.753, 9.157, 2.123], [2.401, 6.51, 0.971], [8.088, 3.501, 2.041], [1.025, 9.405, 10.019], [8.745, 7.855, 4.501], [10.674, 10.147, 11.936], [5.18, 11.504, 1.746], [3.648, 7.569, 3.859], [0.052, 2.314, 11.44], [5.125, 6.406, 8.701], [2.589, 2.418, 3.743], [7.26, 1.881, 5.031]], "W": [[10.775, 10.045, 8.491], [5.881, 9.001, 8.924], [11.358, 0.278, 7.053], [9.858, 7.841, 7.352], [5.005, 6.885, 1.474], [8.108, 2.198, 8.761], [6.972, 11.588, 9.417], [2.673, 1.61, 0.821], [0.177, 2.35, 5.636], [7.586, 6.435, 2.118], [0.038, 0.101, 9.743], [0.277, 4.512, 4.144], [6.912, 4.26, 7.304], [0.225, 1.771, 2.607], [1.164, 4.092, 1.521], [1.726, 11.318, 8.015], [11.611, 11.082, 2.645], [9.97, 5.805, 2.989], [7.212, 6.879, 6.788], [7.604, 0.607, 2.592], [2.188, 3.924, 10.917], [6.413, 7.099, 11.36]]}}, "structure_relaxed_by_dft": {"cubic_cell_side_angstrom": 12.027, "positions_angstrom": {"Mo": [[2.232, 5.486, 8.399], [10.391, 7.686, 10.117], [4.215, 8.983, 1.519], [10.032, 3.203, 3.812], [2.815, 8.262, 8.071], [0.76, 11.842, 0.35], [7.81, 7.02, 9.276], [9.705, 5.483, 5.896], [1.393, 6.733, 10.609], [1.763, 6.886, 5.783], [8.759, 0.183, 7.089], [10.82, 4.077, 1.202], [9.006, 5.676, 11.678], [10.641, 2.448, 8.641], [9.303, 5.008, 8.561], [4.094, 10.857, 9.039], [11.302, 7.348, 5.169], [3.752, 4.063, 1.351], [9.111, 10.537, 2.469], [6.337, 4.361, 0.52], [9.531, 0.471, 10.152], [3.976, 3.693, 8.515], [0.697, 6.778, 3.013], [10.49, 8.485, 2.538], [4.233, 5.476, 10.998], [11.839, 4.622, 6.999], [5.418, 1.623, 8.928], [8.547, 9.627, 9.73], [5.866, 9.766, 11.417], [8.712, 8.334, 0.035], [5.184, 0.299, 11.526], [4.607, 2.819, 11.235], [5.275, 9.806, 4.246], [9.371, 3.267, 11.002], [5.801, 7.163, 4.042], [5.579, 4.385, 3.248], [4.493, 0.329, 4.52], [4.834, 3.048, 5.511], [0.531, 9.408, 6.843], [1.042, 11.974, 5.012], [9.388, 2.832, 6.374], [4.929, 8.596, 6.522], [2.4, 3.989, 6.155], [3.109, 5.293, 3.686]], "Ta": [[7.587, 4.924, 4.666], [0.057, 7.031, 8.162], [2.727, 1.169, 10.1], [7.544, 11.124, 4.621], [2.591, 11.356, 2.799], [11.532, 4.873, 10.12], [3.125, 10.834, 11.77], [3.088, 10.395, 5.913], [7.274, 1.789, 11.578], [10.277, 10.176, 5.34], [4.448, 5.808, 6.048], [7.812, 9.654, 7.019], [10.103, 0.734, 4.438], [3.68, 8.196, 10.813], [5.356, 1.939, 2.275], [11.488, 6.949, 0.508], [1.289, 9.12, 1.21], [1.175, 2.739, 8.528], [8.031, 11.144, 0.043], [10.114, 1.079, 1.06], [0.832, 9.341, 4.15], [6.822, 4.402, 9.969], [5.779, 11.723, 6.842], [3.17, 1.292, 6.883], [7.009, 8.862, 2.077], [2.419, 6.513, 1.027], [8.17, 3.523, 2.035], [1.023, 9.382, 10.078], [8.514, 7.982, 4.497], [10.758, 10.162, 11.884], [5.656, 11.263, 1.993], [3.215, 8.053, 3.771], [0.057, 2.358, 11.439], [5.053, 6.381, 8.685], [2.678, 2.474, 3.791], [7.273, 2.024, 4.885]], "W": [[10.757, 10.124, 8.515], [5.832, 8.983, 8.904], [11.35, 0.322, 7.126], [9.734, 7.953, 7.311], [5.025, 6.583, 1.542], [7.961, 2.224, 8.626], [6.953, 11.6, 9.389], [2.585, 1.622, 0.92], [0.238, 2.357, 5.673], [7.682, 6.276, 2.053], [0.016, 0.13, 9.847], [0.363, 4.524, 4.236], [6.897, 4.347, 7.274], [0.328, 1.767, 2.592], [1.223, 4.111, 1.656], [1.707, 11.349, 8.101], [11.61, 11.133, 2.635], [10.002, 5.757, 3.075], [7.1, 6.92, 6.688], [7.818, 0.815, 2.456], [2.12, 4.009, 10.988], [6.394, 7.1, 11.398]]}}, "run_times": ["tight r²SCAN relaxation in our DFT code, 4 runs (98 to 102 atoms): 36 to 72 s each on 16 vCPUs (AMD EPYC, Intel Xeon).", "r²SCAN relaxations in our DFT code at a strain of each sign, 24 runs (98 to 102 atoms): 87 to 406 s each on 16 vCPUs (AMD EPYC, Intel Xeon)."]}